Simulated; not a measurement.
{"formula": "Cr4RuIr3", "space_group": "I4/mmm", "property": "relaxed structure and formation energy", "method": {"name": "r²SCAN", "program": "dft", "known_error": "On magnetic metals in our tests, it missed measured formation enthalpies by 0.08 eV per atom and volumes by 2% on average. Its competing phases and elements may have used any of our builds. Put on one zero, their energies agreed within 0.13 meV per atom in nine of ten, but about one magnetic run in fifty ended in another state."}, "notes": ["A learned potential took the relaxation's first steps, and DFT finished it. No distortion of lower symmetry was looked for, except any that an order of spins or orbitals brings, so the crystal may be unstable against one.", "The values with spin–orbit coupling rest on a further run, with no atom moved and the spins started along c. All the others leave it out.", "The hull is built from a list of measured and predicted phases of these elements, in the same method. Most of those were relaxed by a learned potential and then loosely by DFT, which in a few left the potential's cell as it was.", "In our tests the cohesive energies of 22 transition metals missed by 0.4 eV per atom on average, and a compound carries its elements' errors in proportion.", "The states at the Fermi level are averaged over about 0.1 eV.", "A label such as Ir1 counts that element's sites, in the structure's order.", "The formation energy is relative to antiferromagnetic bcc Cr, hcp Ru and fcc Ir.", "Our list of phases has no other structure of this formula, so none was compared.", "r²SCAN puts the magnetic metals Cr, Fe and Co too low in energy beside many of their compounds, so one that has been made can seem unstable, most of all where that element is among its competing phases. In our tests, the formation energies of CoSb, Co₂P, Zr₂Co, HfCo₂, FeGe, FeSi and Cr₃Si lay about 0.1 to 0.2 eV per atom above measured ones, but those of Pt's alloys with Cr or Fe (CrPt₃, FePt, FePt₃ and Fe₃Pt) lay about as far below.", "r²SCAN can give a metal moments that are too large, or that the real one lacks, and can choose the wrong order.", "r²SCAN's large moments on Cr made several metals' volumes over 5% too large in our tests."], "values": {"formation_energy_eV_per_atom": -0.135, "energy_above_hull_meV_per_atom": 53, "cohesive_energy_eV_per_atom": 5.34, "band_gap_eV": 0.0, "states_at_fermi_level_per_eV_per_atom": 1.23, "unenhanced_sommerfeld_coefficient_mJ_per_K2_per_mol_of_atoms": 2.91, "density_g_per_cm3": 13.56, "volume_Å3_per_atom": 13.56, "magnetic_order": "antiferromagnetic", "kind_of_order_is_decided_in_this_method": true, "net_moment_μB_per_formula_unit": 0.0, "formation_energy_with_spin_orbit_eV_per_atom": -0.137, "band_gap_with_spin_orbit_eV": 0.0, "states_at_fermi_level_with_spin_orbit_per_eV_per_atom": 1.25, "dimensions_of_bonding": 3, "is_polar": false, "nearest_neighbours_Å": {"Cr–Ir": 2.66, "Cr–Ru": 2.66}, "neighbours": {"Cr": "6 Ir (4 at 2.66 and 2 at 2.67 Å), 2 Ru at 2.66 Å and 4 Cr at 2.71 Å [cuboctahedron]", "Ru": "8 Cr at 2.66 Å and 4 Ir at 2.71 Å [cuboctahedron]", "Ir1": "8 Cr at 2.66 Å and 4 Ru at 2.71 Å [cuboctahedron]", "Ir2": "8 Cr (4 at 2.66 and 4 at 2.67 Å) and 4 Ir at 2.71 Å [cuboctahedron]"}, "shortest_distances_of_other_pairs_Å": {"Ru–Ru": 3.83}, "lowest_mixture_of_other_formulas": [{"formula": "CrIr", "space_group": "Pmma", "share_of_atoms": 0.75, "formation_energy_eV_per_atom": -0.249, "structure_is_by_analogy": true}, {"formula": "Cr", "share_of_atoms": 0.125}, {"formula": "Ru", "share_of_atoms": 0.125}], "energy_above_that_mixture_meV_per_atom": 53}, "structure": {"cell": {"a": 3.827, "c": 14.81}, "sites": [["Cr", "8g", 0, 0.5, 0.1249], ["Ru", "2a", 0, 0, 0], ["Ir", "2b", 0, 0, 0.5], ["Ir", "4e", 0, 0, 0.2497]], "relaxed_in": "r²SCAN", "before_relaxation": {"source": "a calculated one from the Alexandria database", "space_group": "I4/mmm", "cell": {"a": 3.795, "c": 14.737}, "sites": [["Cr", "8g", 0, 0.5, 0.124], ["Ru", "2a", 0, 0, 0], ["Ir", "2b", 0, 0, 0.5], ["Ir", "4e", 0, 0, 0.2496]]}}, "run_times": {"relaxation_and_ground_state": ["The learned potential PET-OMat, first guess at the structure, which DFT may not use (8 atoms): 10 s on 4 vCPUs (AMD EPYC).", "r²SCAN single point, 3 runs (8 atoms, spin-polarised): from 17 s (100 k-points) to 34 s (400 k-points, light settings) on 4 vCPUs, summing to 82 s.", "r²SCAN relaxation, 6 runs (spin-polarised): from 12 s (8 atoms, 400 k-points, 8 steps) to 37 s (16 atoms, 392 k-points, 4 steps) on 16 vCPUs, summing to 2.1 min.", "r²SCAN relaxation (8 atoms, 400 k-points, 6 steps): 14 s on 4 vCPUs (Intel Xeon).", "r²SCAN single point, 18 runs: from 6 s (8 atoms, 400 k-points, light settings) to 37 s (8 atoms, 800 k-points, spin-polarised) on 4 vCPUs, summing to 6.8 min.", "r²SCAN single point, 6 runs (16 atoms, spin-polarised): from 7 s (200 k-points, light settings) to 20 s (392 k-points) on 16 vCPUs, summing to 67 s.", "r²SCAN single point with band energies (16 atoms, 392 k-points, bands at 123 k-points, spin-polarised): 28 s on 16 vCPUs (AMD EPYC).", "r²SCAN single point with density of states (16 atoms, 98 k-points, 784-point k-mesh for the density of states, spin-polarised): 17 s on 16 vCPUs (AMD EPYC).", "r²SCAN+SOC single point with density of states (16 atoms, 98 k-points, 784-point k-mesh for the density of states): 63 s on 16 vCPUs (AMD EPYC).", "Together these used 1.9 vCPU-hours."]}}